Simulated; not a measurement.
{"title": "The residual resistivity of Mo3Si (A15) with a long-range order of 0.75", "composition, at.%": {"Si": 25.0, "Mo": 75.0}, "the perfect crystal": "Mo3Si (A15), Pm-3n (223)", "series": ["The residual resistivity of Mo3Si (A15) as it loses its order", "The residual resistivity of silicides with a long-range order of about 0.75"], "method": "The Kubo–Greenwood formula, summed by our own script on the levels and velocities of plane-wave PAW DFT in VASP 6.6.1, in r²SCAN, PBEsol and LDA, all on structures that PBEsol relaxed at 400 eV on 2×2×2 k-points. Each method has one self-consistent run on each cell, on 8 other inequivalent k-points, at 400 eV, with a Gaussian smearing of 0.1 eV and the PBE PAW datasets Si and Mo. The runs have no spin, and no moments were tried. A periodic cell conducts perfectly by itself, so each one's conductivity, as a mean over directions, was summed with an added scattering rate η of 0.1 to 0.5 eV (a Lorentzian's half width), and fitted to 1/(ρ + aη) + cη. The result is the cells' mean ρ, and the extrapolation is our own. The atoms are at rest, so it leaves out phonons, as well as grain boundaries, surfaces, spin–orbit coupling and localisation beyond the cell.", "structures found by": "Three supercells of different shapes each had 48 Si and 144 Mo sites. In each, 9 random atoms of each element swapped places. The long-range order is 1 less the shares of each element's sites that hold the other, so that 0 is random. Each cell was shaken and relaxed on the learned potential PET-MAD, and PBEsol then relaxed its atoms and its cell. The disorder is frozen in, and wasn't annealed. We didn't calculate whether the crystal would hold so much, or would hold it in this form, so a real film may instead have other defects, clusters or a second phase.", "our tests": "We compared about 680 of our results with about 3 defects for each 100 sites, in PBEsol, with the dilute limit by another method and program, which they needn't match exactly. In hosts with ample carriers, about 530 defects with no spin gave a median of 0.99 times that limit, with four fifths between 0.78 and 1.22 times, and all between 0.3 and 2.5. Another 70 weak scatterers, whose limit is under 5 µΩ·cm, gave 0.8 to 2.3 times, and 34 that were run with spin 0.2 to 1.9. In semimetals and other hosts with few carriers, 46 gave 0.1 to 3.3 times. That leaves out the cases that we call unresolved and ten whose guests lay in another place, and no larger amount was compared. The functionals share these errors, so their spread is no bound on them.", "lab check": "This method narrowly passed its lab check on crystals. r²SCAN (or PBEsol, for three with moments) was off by a factor of 1.32 on average, where our limit for passing is 1.35, against the measured residual resistivities of 21 crystals with 2 to 26% of vacancies or solutes. It gave 0.6 to 1.3 times the measured value, but 3.5 times for one nitride whose perfect crystal is unstable. It put in the right order all ten pairs that differ only in amount, and whose measured values differ by over 20%. None had interstitials or exchanged atoms, and none was of NiAl, TiN, Ru, Mo, Rh or Ir.", "results": {"r²SCAN": {"the residual resistivity, in µΩ·cm": 99.6, "the same from each cell alone, µΩ·cm": [101, 99.7, 98.4], "the same from η of 0.2 to 0.6 eV, µΩ·cm": 99.4, "the same for the perfect crystal, which should give zero, µΩ·cm": 2.9, "states at the Fermi level, per eV and atom": 0.54, "the perfect crystal's states there": 0.41, "energy over the perfect crystal, eV per atom": 0.155}, "PBEsol": {"the residual resistivity, in µΩ·cm": 97.8, "the same from each cell alone, µΩ·cm": [99.1, 97.7, 96.7], "the same from η of 0.2 to 0.6 eV, µΩ·cm": 97.6, "the same for the perfect crystal, which should give zero, µΩ·cm": 3.2, "states at the Fermi level, per eV and atom": 0.58, "the perfect crystal's states there": 0.43, "energy over the perfect crystal, eV per atom": 0.148}, "LDA": {"the residual resistivity, in µΩ·cm": 97.2, "the same from each cell alone, µΩ·cm": [98.7, 96.9, 96.1], "the same from η of 0.2 to 0.6 eV, µΩ·cm": 97.1, "the same for the perfect crystal, which should give zero, µΩ·cm": 3.2, "states at the Fermi level, per eV and atom": 0.59, "the perfect crystal's states there": 0.43, "energy over the perfect crystal, eV per atom": 0.151}}, "the methods' range, as % of their mean": 2, "the relaxed cells, in PBEsol": {"density, g/cm³": 9.08, "the perfect crystal's density, g/cm³": 9.2, "swelling over the perfect crystal with as many sites, % by volume (unsure by 0.5 points or more)": 1.4, "the largest principal strain of any cell against the perfect crystal, at equal volumes, % (unsure by up to 2 points)": 0.2, "rms move of the atoms from their sites, Å": 0.06, "shortest and typical distance from an atom of the first element to the nearest of the second, Å": {"Si–Si": [2.52, 2.79], "Si–Mo": [2.37, 2.67], "Mo–Mo": [2.39, 2.43]}}, "the first cell": {"vectors, Å": [[0.0, -9.749, -9.716], [0.004, -9.758, 9.725], [-14.633, 0.002, -0.003]], "atoms, Å": [["Si", -7.34, -12.18, 2.46], ["Si", -7.25, -7.28, -2.44], ["Si", -9.77, -9.73, -4.82], ["Si", -9.68, -7.26, -1.21], ["Si", -9.79, -9.75, 0.02], ["Si", -7.34, -7.33, 7.3], ["Si", -9.74, -9.8, 4.87], ["Si", -7.32, -12.22, 7.24], ["Si", -9.8, -4.91, -4.85], ["Si", -7.46, -13.41, 4.81], ["Si", -7.31, -2.4, 2.38], ["Si", -9.77, -14.63, -4.85], ["Si", -8.54, -14.43, -2.29], ["Si", -7.28, -7.28, -7.25], ["Si", -9.73, -9.77, -9.67], ["Si", -8.53, -9.6, -7.11], ["Si", -2.41, -7.32, -2.45], ["Si", -4.89, -9.73, -4.87], ["Si", -4.71, -7.37, -1.22], ["Si", -4.88, -9.75, 0.0], ["Si", -2.44, -7.34, 7.31], ["Si", -4.89, -9.8, 4.88], ["Si", -2.45, -2.44, -2.4], ["Si", -4.88, -4.87, -4.81], ["Si", -5.06, -2.39, -1.21], ["Si", -2.45, -2.42, 2.4], ["Si", -4.84, -4.87, -0.04], ["Si", -2.42, -12.19, -2.45], ["Si", -2.44, -7.34, -7.28], ["Si", -4.89, -9.76, -9.7], ["Si", -12.18, -12.21, 2.45], ["Si", -14.62, -14.65, -0.03], ["Si", -12.18, -7.3, -2.45], ["Si", -14.62, -9.73, -4.88], ["Si", -12.39, -6.1, -5.01], ["Si", -12.21, -7.33, 2.42], ["Si", -14.61, -9.75, 0.02], ["Si", -10.98, -9.7, 2.56], ["Si", -12.21, -7.33, 7.27], ["Si", -14.6, -9.74, 4.87], ["Si", -0.11, -7.15, 6.09], ["Si", -12.2, -2.46, -2.43], ["Si", -0.02, -14.62, 4.86], ["Si", -12.17, -12.18, -7.28], ["Si", -14.63, -4.88, 0.0], ["Si", -12.19, -12.18, -2.43], ["Si", -14.61, -14.6, -4.87], ["Si", -14.62, 0.0, -0.01], ["Mo", -9.76, -14.64, 0.03], ["Mo", -9.78, -12.15, 1.22], ["Mo", -9.78, -12.24, 3.65], ["Mo", -7.34, -10.99, 0.03], ["Mo", -7.35, -13.41, 0.04], ["Mo", -6.08, -14.62, 2.49], ["Mo", -8.51, -14.64, 2.5], ["Mo", -9.72, -7.28, -3.6], ["Mo", -7.27, -6.04, -4.81], ["Mo", -7.29, -8.52, -4.82], ["Mo", -6.08, -9.71, -2.42], ["Mo", -8.55, -9.68, -2.42], ["Mo", -7.35, -7.33, 2.42], ["Mo", -9.81, -7.36, 1.16], ["Mo", -9.82, -7.34, 3.63], ["Mo", -7.27, -6.1, -0.04], ["Mo", -7.32, -8.56, -0.06], ["Mo", -6.1, -9.78, 2.43], ["Mo", -8.6, -9.78, 2.44], ["Mo", -9.76, -7.33, 6.07], ["Mo", -9.78, -17.12, -1.23], ["Mo", -7.38, -6.1, 4.9], ["Mo", -7.33, -8.56, 4.89], ["Mo", -6.1, -9.78, 7.31], ["Mo", -8.55, -9.78, 7.29], ["Mo", -9.76, -12.24, 6.11], ["Mo", -9.76, -2.42, -1.22], ["Mo", -7.33, -11.02, 4.88], ["Mo", -6.08, -4.82, -2.4], ["Mo", -8.52, -4.87, -2.47], ["Mo", -9.73, -4.91, -0.04], ["Mo", -9.76, -2.43, 1.2], ["Mo", -9.75, -12.16, -6.09], ["Mo", -7.33, -1.22, -0.05], ["Mo", -7.3, -3.66, -0.03], ["Mo", -6.1, -4.84, 2.34], ["Mo", -8.54, -4.85, 2.44], ["Mo", -7.31, -12.15, -2.45], ["Mo", -9.78, -12.19, -3.65], ["Mo", -9.8, -12.15, -1.22], ["Mo", -7.34, -10.96, -4.9], ["Mo", -7.35, -13.42, -4.92], ["Mo", -6.14, -14.69, -2.42], ["Mo", -9.7, -17.1, 1.22], ["Mo", -9.67, -7.3, -6.05], ["Mo", -7.32, -15.85, -0.01], ["Mo", -7.33, -18.28, 0.01], ["Mo", -6.16, -9.74, -7.31], ["Mo", -2.45, -12.21, 2.45], ["Mo", -4.87, -14.63, 0.02], ["Mo", -4.92, -12.18, 1.22], ["Mo", -4.91, -12.22, 3.69], ["Mo", -2.42, -10.98, -0.02], ["Mo", -2.39, -13.42, -0.02], ["Mo", -1.22, -14.68, 2.42], ["Mo", -3.63, -14.67, 2.48], ["Mo", -4.85, -7.29, -3.59], ["Mo", -2.44, -6.1, -4.85], ["Mo", -2.45, -8.55, -4.85], ["Mo", -1.2, -9.76, -2.44], ["Mo", -3.65, -9.74, -2.44], ["Mo", -2.4, -7.3, 2.44], ["Mo", -4.87, -7.3, 1.17], ["Mo", -4.88, -7.34, 3.63], ["Mo", -2.4, -6.1, -0.04], ["Mo", -2.43, -8.56, -0.04], ["Mo", -1.19, -9.76, 2.46], ["Mo", -3.65, -9.75, 2.43], ["Mo", -4.89, -7.35, 6.06], ["Mo", -4.88, -17.11, -1.22], ["Mo", -2.39, -6.09, 4.9], ["Mo", -2.44, -8.55, 4.91], ["Mo", -1.2, -9.76, 7.3], ["Mo", -3.65, -9.78, 7.31], ["Mo", -4.83, -12.2, 6.15], ["Mo", -2.42, -10.97, 4.91], ["Mo", -2.43, -13.42, 4.91], ["Mo", -1.19, -4.88, -2.42], ["Mo", -3.6, -4.89, -2.41], ["Mo", -4.88, -2.42, 1.16], ["Mo", -4.89, -12.14, -6.09], ["Mo", -2.44, -1.21, 0.0], ["Mo", -2.4, -3.65, 0.0], ["Mo", -1.2, -4.85, 2.43], ["Mo", -3.64, -4.85, 2.37], ["Mo", -4.9, -4.89, 4.83], ["Mo", -4.85, -12.18, -3.66], ["Mo", -4.83, -12.17, -1.22], ["Mo", -2.43, -10.97, -4.88], ["Mo", -2.41, -13.39, -4.89], ["Mo", -1.22, -14.64, -2.45], ["Mo", -3.67, -14.63, -2.43], ["Mo", -4.88, -17.09, 1.22], ["Mo", -4.88, -7.31, -6.07], ["Mo", -2.4, -15.87, 0.0], ["Mo", -2.44, -18.3, 0.0], ["Mo", -1.21, -9.75, -7.29], ["Mo", -3.66, -9.74, -7.29], ["Mo", -14.6, -12.18, 1.2], ["Mo", -14.59, -12.19, 3.67], ["Mo", -12.2, -10.99, 0.01], ["Mo", -12.22, -13.42, -0.01], ["Mo", -10.99, -14.63, 2.48], ["Mo", -13.44, -14.61, 2.43], ["Mo", -14.62, -7.3, -3.66], ["Mo", -0.01, -7.32, -1.21], ["Mo", -12.17, -8.48, -4.81], ["Mo", -10.99, -9.74, -2.42], ["Mo", -13.43, -9.74, -2.44], ["Mo", -14.6, -7.32, 1.22], ["Mo", -14.57, -7.33, 3.72], ["Mo", -12.23, -6.08, 0.0], ["Mo", -12.19, -8.52, -0.04], ["Mo", -13.36, -9.78, 2.45], ["Mo", -14.6, -17.1, -1.27], ["Mo", -12.2, -6.09, 4.88], ["Mo", -12.16, -8.56, 4.88], ["Mo", -10.98, -9.79, 7.29], ["Mo", -13.4, -9.79, 7.3], ["Mo", 0.0, -12.21, 6.1], ["Mo", -14.63, -2.45, -1.2], ["Mo", -12.18, -11.01, 4.88], ["Mo", -12.19, -13.46, 4.89], ["Mo", -10.99, -4.9, -2.45], ["Mo", -13.42, -4.89, -2.43], ["Mo", -14.62, -2.43, 1.22], ["Mo", -14.62, -12.17, -6.08], ["Mo", -12.17, -1.23, 0.01], ["Mo", -12.23, -3.65, 0.01], ["Mo", -10.99, -4.9, 2.45], ["Mo", -13.41, -4.87, 2.43], ["Mo", -14.61, -12.18, -3.65], ["Mo", -14.63, -12.18, -1.22], ["Mo", -12.2, -10.95, -4.86], ["Mo", -12.19, -13.39, -4.87], ["Mo", -10.92, -14.63, -2.48], ["Mo", -13.38, -14.61, -2.44], ["Mo", -12.17, -7.31, -7.29], ["Mo", -0.01, -17.1, 1.19], ["Mo", -0.03, -7.32, -6.08], ["Mo", -12.22, -15.86, -0.04], ["Mo", -12.16, -18.31, -0.02], ["Mo", -10.92, -9.76, -7.26], ["Mo", -13.41, -9.77, -7.29]]}, "run_times": ["relaxations with the learned potential PET-MAD, and not DFT, 4 runs (192 atoms): 28 to 44 s each on 4 vCPUs (Intel Xeon).", "PBEsol relaxation, in VASP, 5 runs (192 atoms): 660 to 3,871 s each on 32 vCPUs (AMD EPYC, Intel Xeon).", "r²SCAN single point with optical matrix elements, in VASP, 6 runs (192 atoms): 1,639 to 3,138 s each on 32 vCPUs (AMD EPYC).", "PBEsol single point with optical matrix elements, in VASP, 6 runs (192 atoms): 1,193 to 2,350 s each on 32 vCPUs (AMD EPYC, Intel Xeon).", "LDA single point with optical matrix elements, in VASP, 6 runs (192 atoms): 816 to 1,724 s each on 32 vCPUs (AMD EPYC, Intel Xeon)."]}